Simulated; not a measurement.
{"material": "amorphous Zr₇₀Si₃₀ oxide", "nominal_atomic_percent": {"O": 66.67, "Si": 10.0, "Zr": 23.33}, "how_its_cells_were_made": "The learned potential PET-MAD-S 1.6 cooled 6 melts of about 100 atoms (starting temperature 3900 to 4300 K) at 85 to 94 K/ps, with its pressure corrected to DFT's, to 45% of their starting temperature, and then to 300 K in a few ps. VASP, in r²SCAN+rVV10 without spin, then relaxed each glass's atoms and volume at 0 K. Springs kept the hot anions from pairing. So fast a quench leaves more disorder than a real glass has, and the composition may really crystallise or unmix.", "cell": "Number 1 of 6. One cell's values scatter about the glass's.", "atoms_in_the_cell": {"O": 66, "Si": 10, "Zr": 23}, "structure": {"method": "A learned potential's quench, last relaxed in r²SCAN+rVV10 by our DFT code.", "cubic_cell_side_angstrom": 10.758, "positions_angstrom": {"O": [[3.92, 9.26, 6.53], [5.83, 6.06, 3.97], [0.02, 6.66, 8.83], [7.93, 5.19, 2.98], [9.58, 3.95, 5.19], [0.49, 5.96, 6.08], [6.34, 8.77, 8.57], [3.73, 0.09, 9.0], [5.81, 3.46, 7.89], [1.66, 7.67, 10.6], [9.35, 10.25, 0.83], [9.32, 4.81, 7.59], [3.96, 4.94, 0.66], [8.11, 10.12, 3.03], [6.61, 5.52, 0.27], [6.25, 3.69, 5.12], [1.24, 0.15, 0.66], [10.01, 8.67, 4.66], [8.17, 3.13, 1.52], [9.58, 4.68, 10.69], [2.39, 7.97, 8.11], [8.02, 6.22, 5.55], [3.79, 2.81, 9.34], [6.04, 0.76, 8.44], [3.34, 8.81, 1.56], [4.33, 4.22, 3.16], [0.48, 1.36, 4.7], [4.34, 8.41, 9.8], [3.23, 6.54, 6.07], [8.18, 0.13, 5.69], [10.26, 1.88, 2.2], [9.76, 1.1, 7.82], [6.19, 1.5, 2.77], [2.55, 2.31, 3.51], [3.84, 3.31, 6.18], [8.53, 2.0, 3.95], [1.56, 7.57, 4.28], [5.29, 0.47, 5.47], [4.38, 0.76, 0.73], [9.42, 1.93, 10.32], [8.35, 10.34, 9.19], [1.35, 0.97, 8.95], [2.31, 4.87, 4.52], [7.74, 7.76, 3.48], [7.54, 3.34, 9.66], [1.2, 9.71, 6.01], [4.71, 9.23, 3.75], [5.0, 7.04, 1.86], [5.57, 3.17, 0.83], [2.24, 6.33, 1.91], [0.47, 9.3, 8.88], [8.4, 7.92, 10.06], [6.89, 0.9, 0.36], [4.25, 5.99, 9.11], [6.03, 9.26, 1.24], [7.84, 2.48, 6.69], [2.78, 1.09, 6.67], [0.47, 4.37, 2.73], [10.15, 7.75, 1.75], [5.52, 5.91, 6.64], [7.13, 5.71, 8.54], [1.19, 9.81, 3.26], [2.04, 2.65, 1.09], [6.21, 8.65, 5.77], [8.66, 8.35, 7.37], [0.67, 3.34, 6.7]], "Si": [[8.72, 3.34, 0.02], [0.78, 9.03, 4.65], [4.83, 8.66, 2.21], [7.96, 8.83, 8.73], [1.09, 7.79, 9.07], [4.99, 9.62, 5.34], [5.68, 1.63, 1.22], [1.85, 6.27, 5.26], [10.43, 4.6, 6.43], [7.43, 6.3, 4.07]], "Zr": [[5.48, 4.41, 9.73], [4.47, 4.96, 5.14], [8.39, 8.64, 1.66], [2.09, 2.54, 5.46], [5.81, 5.05, 2.01], [2.2, 10.12, 7.67], [4.56, 7.42, 7.68], [4.46, 1.92, 7.7], [8.4, 0.96, 1.94], [7.86, 1.57, 8.58], [2.49, 4.28, 2.27], [2.67, 1.43, 10.4], [8.94, 6.01, 9.36], [5.4, 10.07, 9.98], [7.25, 4.67, 6.82], [6.7, 1.77, 4.79], [9.48, 3.76, 3.11], [10.44, 0.18, 9.85], [1.33, 8.08, 1.9], [3.62, 6.9, 0.23], [8.21, 8.88, 5.44], [1.22, 1.1, 2.57], [9.64, 1.61, 5.9]]}}, "density": {"method": "The volume that VASP's r²SCAN+rVV10 gave after the learned potential's quench.", "known_error": "It was 4% from the measured density (root mean square) in 45 oxide glasses and dense films.", "g_per_cm3": 4.58}, "thermal_conductivity": {"method": "Calculated by the harmonic theory of Allen and Feldman, in r²SCAN+rVV10 without spin, by our plane-wave PAW DFT code. That relaxed the cell's atoms again at its volume, to 0.003 eV/Å, and found its force constants by perturbation theory, at 500 eV and Γ. They were interpolated to 4×4×4 wavevectors, with the long-ranged forces of the Born charges. A mode's diffusivity sums its couplings to the others by the heat flux, and we gave that sum's delta function a Gaussian's standard deviation of 1.2 meV, which is four spacings of the lower half of the modes. The modes have Bose–Einstein statistics, and the structure is frozen at every temperature. Anharmonicity, the long free paths of sound waves, any electrons' heat and a film's interfaces are left out.", "known_error": "It usually reads low, and it failed its check on films. For about 55 bulk oxide glasses at room temperature, it gave a median 0.8 of the measured value, and 0.65 to 1.1 for eight in ten. About a quarter of those were measured as diffusivities, which we multiplied by our own heat capacities. For 19 oxide and nitride films the median was 0.8 too, but that range was 0.5 to 1.6, and it predicted the changes between one laboratory's films no better than assuming none. In–Zn and In–Ga–Zn oxides read 0.45 to 0.75, and no oxide of Hf or Zr could be checked. Other temperatures are nearly unchecked, and the cold values can be much lower still, as Si₃N₄'s was at 100 K.", "cautions": ["Some of these results are doubtful; see the notes after them."], "at_300_k_w_per_m_k": 0.889, "along_x_y_and_z_at_300_k_w_per_m_k": [0.874, 0.889, 0.905], "by_temperature_w_per_m_k": {"100 K": 0.437, "150 K": 0.614, "200 K": 0.738, "250 K": 0.826, "300 K": 0.889, "400 K": 0.97, "500 K": 1.02, "600 K": 1.05}, "notes_on_the_results": {"cautions": ["In this cell, some interpolated modes away from Γ are imaginary, and are left out.", "In this cell, halving or doubling the Gaussian changes the value at 100 K by 12%."]}}, "dielectric_response": {"method": "Perturbation theory in r²SCAN+rVV10 by our DFT code, on a shifted 2×2×2 mesh, with the ions' part from the harmonic modes at Γ. One soft mode can dominate that part in a cell.", "known_error": "These weren't themselves checked against measurements. In 356 oxide cells both constants were a median 2% above those of a method in VASP, whose static constant erred by about 25% against measured oxides. That one was 1.6 to 1.8 times too high for five of nine films with much La or Zr, and only 0.4 to 0.6 of the four highest measured constants, those of Nb₂O₅, SrTa₂O₆, LaLuO₃ and a bismuth borate.", "electronic_dielectric_constant": 3.93, "static_dielectric_constant": 17.4, "mean_born_charges_e": {"O": -2.28, "Si": 3.55, "Zr": 5.01}}, "run_times": ["r²SCAN+rVV10 relaxation, perturbation theory with a field and Allen–Feldman sums in our DFT code (99 atoms): 535 s on 16 vCPUs (AMD EPYC)."]}